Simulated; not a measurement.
{"formula": "FeAl", "space_group": "Cm", "property": "orbital make-up of the electronic states", "method": {"name": "r²SCAN, with Löwdin's projections of the states", "program": "our DFT code", "known_error": "In our tests on 61 crystals, our DFT code and VASP agreed within 0.05 eV on a centre and 1 point on a share nine times in ten, but another choice of orbitals often changes a share by 10 to 60% of itself, and typically moves a centre by 0.1 eV, or by 0.3 for an early metal's d and 0.7 for a metal's p."}, "notes": ["Our DFT code projects the states on free atoms' orbitals, made orthogonal by Löwdin's method, and our own script averages over energy, so counts and shares are approximate.", "A shell's centre is the mean energy of the middle 80% of its filled states, over all its element's atoms, and its marks are the means around their 10% and 90% points. Its count includes its share of the bonds, so a formally empty shell has one too.", "Energies are from the Fermi level, and states are counted down to −12 eV, or −17 for Al 3p. A shell may have gaps between its marks, so its centre is a mean and needn't be a level. Weight in a distant band can pull a mark far out, and the centre too.", "Densities of states are of both spins, and are converged to about 5%, except beside narrow peaks and in dips. Those at the Fermi level are averaged over about 0.1 eV, so beside a steep edge they take in its tail.", "The rest of the states lies in shells that aren't named, such as most elements' outer s, or in no orbital, as between the atoms. Most metals' empty p shells aren't projected on, so their neighbours' counts and shares take in part of that weight.", "The remaining notes are on the crystal's structure and ground state.", "r²SCAN puts the magnetic metals Cr, Fe and Co too low in energy beside many of their compounds, so one that has been made can seem unstable, most of all where that element is among its competing phases.", "r²SCAN can give a metal moments that are too large, or that the real one lacks, and can choose the wrong order."], "values": {"filled_shells": {"Fe 3d": {"electrons_per_atom": 6.8, "centre_eV": -2.64, "lower_mark_eV": -4.6, "upper_mark_eV": -0.9}, "Al 3p": {"electrons_per_atom": 2.4, "centre_eV": -4.18, "lower_mark_eV": -8.2, "upper_mark_eV": -1.0}}, "states_at_the_fermi_level_per_eV_per_atom": 0.36, "mean_states_per_eV_per_atom_in_ranges_from_the_fermi_level": {"−1.5 to 0 eV": 0.66, "−0.3 to 0 eV": 0.37, "0 to 0.3 eV": 0.49, "0 to 1.5 eV": 0.53}, "shares_at_the_fermi_level_percent": {"Fe 3d": 64, "Al 3p": 24, "the rest": 12}, "states_at_the_fermi_level_per_eV_per_atom_of_its_element": {"Fe 3d": 0.46, "Al 3p": 0.17}}, "structure": {"cell": {"a": 8.989, "b": 2.957, "c": 6.214, "beta": 110.2}, "sites": [["Fe", "2a", 0, 0, 0], ["Fe", "2a", 0.0229, 0, 0.5036], ["Fe", "2a", 0.3673, 0, 0.1867], ["Al", "2a", 0.3565, 0, 0.6655], ["Al", "2a", 0.675, 0, 0.3123], ["Al", "2a", 0.6784, 0, 0.8566]], "relaxed_in": "r²SCAN", "starting_structure": "a calculated one from the Alexandria database"}, "ground_state": {"method": "r²SCAN", "program": "our DFT code", "energy_above_hull_meV_per_atom": 43, "magnetic_order": "antiferromagnetic"}, "notes_on_the_results": {"notes": ["Within 1.5 eV of the Fermi level the density of states, per eV and atom and averaged over about 0.1 eV, is highest (1.03) at the lower end of that range. Within 1.5 eV of the Fermi level it is lowest (0.35) at −0.10 eV.", "The remaining notes are on the crystal's structure and ground state.", "Another structure of this formula, one built by analogy with a form of FeGa, in space group R-3m, lies 32 meV per atom below the crystal."]}, "run_times": {"this_property": ["Our DFT code, r²SCAN single point with density of states (12 atoms, 13×13×13 k-mesh, 23×23×23 k-mesh for the density of states, spin-polarised): 8.3 min on 16 vCPUs (AMD EPYC)."]}}